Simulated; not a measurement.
{"formula": "CaSc4Pd5", "space_group": "P4/mmm", "property": "plasma frequency and Fermi velocity", "method": {"name": "r²SCAN", "program": "The DFT code and BoltzTraP2 26.3.1", "known_error": "In our tests on 28 metals, its plasma frequencies missed the measured ones by 13% in the median and were mostly too high, most of all in the magnets Fe and FeSn, at 1.7 and 2.6 times the measured."}, "notes": ["BoltzTraP2 interpolated the bands from 1848 irreducible k-points. The sums over the Fermi surface are at 300 K, without spin–orbit coupling. The plasma frequency is Drude's, unscreened. All electrons are taken to have one mean free path λ, which isn't calculated. Correlations that make electrons heavier are left out."], "values": {"plasma_frequency_eV": 5.14, "rms_fermi_velocity_1e5_m_per_s": 5.99, "resistivity_times_mean_free_path_1e-16_ohm_m2": 11.8, "lowest_plasma_frequency_eV": 3.75, "highest_plasma_frequency_eV": 5.71, "resistivity_times_mean_free_path_along_best_axis_1e-16_ohm_m2": 9.81, "resistivity_times_mean_free_path_along_worst_axis_1e-16_ohm_m2": 19.7}, "structure": {"cell": {"a": 3.326, "c": 16.846}, "sites": [["Ca", "1a", 0, 0, 0], ["Sc", "2g", 0, 0, 0.2096], ["Sc", "2g", 0, 0, 0.4036], ["Pd", "1d", 0.5, 0.5, 0.5], ["Pd", "2h", 0.5, 0.5, 0.1242], ["Pd", "2h", 0.5, 0.5, 0.3108]], "relaxed_in": "r²SCAN", "starting_structure": "a calculated one from the Alexandria database"}, "ground_state": {"method": "r²SCAN", "program": "dft", "energy_above_hull_meV_per_atom": 0, "magnetic_order": "none"}, "notes_on_the_results": {"notes": ["The plasma frequency is 5.71 eV in the ab plane and 3.75 along c, with a root mean square of 5.14. On their own k-mesh, these sums have 0.52 states per eV and atom at the Fermi level.", "The resistivity times λ is 9.81 × 10⁻¹⁶ Ω m² in the ab plane and 19.7 along c, with a harmonic mean of 11.8."]}, "run_times": {"this_property": ["r²SCAN single point with band energies (10 atoms, 288 k-points, bands at 56 k-points): 24 s on 4 vCPUs (AMD EPYC).", "r²SCAN single point with band energies, 9 runs (10 atoms, 288 k-points): from 12 s (bands at 128 k-points) to 30 s (bands at 924 k-points) on 16 vCPUs (AMD EPYC), summing to 3.4 min.", "BoltzTraP2, band interpolation and Boltzmann transport, 5 runs (10 atoms, 8 bands): from 9 s (56 irreducible k-points) to 31 s (1,848 irreducible k-points) on 4 vCPUs (Intel Xeon), summing to 73 s.", "Together these used 60 vCPU-minutes."]}}